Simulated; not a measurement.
{"formula": "Cu2Al2Te3Se", "space_group": "C2", "property": "point defect", "of": {"defect": "Se vacancy"}, "method": {"name": "HSE06 supercell at one k-point, with the atoms held where r²SCAN+rVV10 left them after a search in PBEsol, and corrected for its size", "program": "VASP 6.6.1, with our DFT code for the band gap and the permittivities, and pydefect 0.10.1 for the correction", "known_error": "Seven anion vacancies' levels were 0.5 eV from measured ones on average."}, "notes": ["Charges from +2 to −4 were calculated, in a supercell of 48 atoms whose images lie 11.0 Å apart. There, at one mean-value k-point, away from Γ, VASP relaxed 20 defect structures with PBEsol, and then, with r²SCAN+rVV10, the best at each charge that the defect held. A relaxation stops, often at its first step in the second functional, once it is predicted to gain under 4 meV more in the first or 8 meV in the second, and that gain is counted. One that runs out of steps may have up to 50 meV left. The size correction (after Kumagai and Oba) uses a static permittivity of 9.7 to 10.1 by axis.", "Only the nearest neighbours are listed, so longer bonds may be left out.", "The remaining notes are on the crystal's structure and ground state.", "r²SCAN+rVV10 puts Cu's and Ag's filled d levels too high, so such a compound's gap is typically 0.6 to 1.1 eV too narrow, and can close."], "caution": "Some of these results are doubtful; see the notes after them.", "structure": {"cell": {"a": 13.076, "b": 5.901, "c": 5.909, "beta": 116.39}, "sites": [["Cu", "4c", 0.1195, 0, 0.8569], ["Al", "4c", 0.1204, 0.474, 0.3827], ["Te", "2a", 0, 0.7421, 0], ["Te", "4c", 0.2498, 0.7359, 0.7594], ["Se", "2b", 0, 0.236, 0.5]], "relaxed_in": "r²SCAN+rVV10", "starting_structure": "a calculated one from the Open Quantum Materials Database"}, "values": {"host_band_gap_eV": 2.05, "stable_charges": [2, 0, -1, -2], "further_charges_may_be_stable": true, "transition_levels": [{"charges": "+2/0", "above_valence_band_eV": 0.12, "below_conduction_band_eV": 1.92}, {"charges": "0/-1", "above_valence_band_eV": 1.17, "below_conduction_band_eV": 0.88}, {"charges": "-1/-2", "above_valence_band_eV": 1.53, "below_conduction_band_eV": 0.52}]}, "ground_state": {"method": "r²SCAN+rVV10", "program": "our DFT code", "energy_above_hull_meV_per_atom": 13, "magnetic_order": "none"}, "notes_on_the_results": {"notes": ["VASP then ran HSE06 on five of the defect's structures and on the perfect cell, with the atoms held. Those are the states that were stable in r²SCAN or might become so, and the hybrid hasn't tested any other charge. The valence-band top is the perfect cell's highest level, moved by r²SCAN's step from its k-point to the true top, and the gap of 2.0 eV is HSE06's by our DFT code. These values leave out spin–orbit coupling, which narrows the ground state's gap by 0.10 eV.", "As the Fermi level rises through the gap, the defect's charge goes from +2 to 0, then −1, then −2. (+2/0) lies 0.12 eV above the valence-band top and 1.92 eV below the conduction-band bottom. It takes more than one electron at once, and there the charge +1 lies at most 0.12 eV higher (which is what a free hole adds to the charge of 0), so the size of any negative U isn't known. (0/−1) lies 1.17 eV above the valence-band top and 0.88 eV below the conduction-band bottom. (−1/−2) lies 1.53 eV above the valence-band top and 0.52 eV below the conduction-band bottom.", "Counting from the valence-band top, the study from r²SCAN+rVV10's energies, in the same gap, has (0/−1) at 1.29 eV; (−1/−2) at 1.67 eV.", "At a charge of +2, its 2 nearest Cu (at first 2.43 Å away) move about 0.7 Å outwards, and its 2 nearest Al (at first 2.43 Å away) move about 0.85 Å outwards. At a charge of 0, one Cu atom nearby moves 1.0 Å towards the site, and then has 1 Cu at 2.48 Å, 2 Al at 2.71 to 2.77 Å and 3 Te at 2.85 to 3.01 Å, while one other Cu atom moves 1.0 Å towards the site. At a charge of −1, with one unpaired electron and 65% of the atoms' spin on two Al, two Cu and two Te, one Cu atom nearby moves 1.1 Å towards the site, and then has 1 Cu at 2.42 Å, 2 Al at 2.61 to 2.66 Å and 1 Te at 2.80 Å, while one other Cu atom moves 1.1 Å towards the site. At a charge of −2, one Cu atom nearby moves 1.3 Å towards the site, and then has 1 Cu at 2.36 Å, 2 Al at 2.51 to 2.54 Å and 1 Te at 2.78 Å, while one other Cu atom moves 1.3 Å towards the site.", "That near the valence-band top, and at so high a charge, (+2/0) may not lie in the gap at all, given the error of the correction for the cell's size."]}, "run_times": {"this_property": ["Our DFT code, r²SCAN single point, 2 runs (8 atoms): 12 s (48 k-points) and 21 s (200 k-points) on 4 vCPUs (AMD EPYC).", "Our DFT code, r²SCAN single point with band energies, 3 runs (8 atoms): from 11 s (48 k-points, bands at 20 k-points) to 24 s (48 k-points, bands at 106 k-points) on 4 vCPUs (AMD EPYC), summing to 57 s.", "Our DFT code, HSE06 single point with band energies (8 atoms, 75 k-points, bands at 3 k-points): 2.0 min on 16 vCPUs (AMD EPYC).", "Our DFT code, r²SCAN DFPT Γ-point phonons, permittivity and Born charges with their ground state (8 atoms, 128 k-points, further k-points of its own for the field's response): 1.7 min on 16 vCPUs (AMD EPYC).", "pydefect, finite-size charge corrections, 28 runs: 2 to 6 s each on 4 vCPUs, summing to 78 s.", "Its runs, timed or not, include those on the perfect crystal, and the semilocal search for the defect's structures."]}}